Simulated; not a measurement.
{"formula": "Mg2Ir2Zn3", "space_group": "C2/m", "property": "electric field gradients and quadrupole couplings", "method": {"name": "r²SCAN", "program": "dft", "known_error": "These runs use's own PAW data, which differ from the ground state's."}, "notes": ["The gradients are for atoms at rest. Vzz is the tensor's principal value of largest size. A coupling is the size of eQVzz/h, for the isotope's tabulated quadrupole moment Q (Stone, IAEA, INDC(NDS)-0833, 2021). A site's number counts its element's sites in the structure's order.", "Spin–orbit coupling is left out, which can move the gradients at and beside Ir. In our tests it moved some heavy elements' by next to nothing, and Bi's in Bi₂Se₃ by over half."], "caution": "Some of these results are doubtful; see the notes after them.", "values": {"sites": {"Mg": {"Vzz_1e21_V_per_m2": -2.0, "asymmetry": 0.72, "isotope": "25Mg", "quadrupole_coupling_size_MHz": 9.6, "highest_NQR_line_MHz": 2.66}, "Ir": {"Vzz_1e21_V_per_m2": 19.4, "asymmetry": 0.92, "Vzz_axis": "at 76° to its shortest bond (to Zn)", "isotope": "191Ir", "quadrupole_coupling_size_MHz": 383, "highest_NQR_line_MHz": 217}, "Zn1": {"Vzz_1e21_V_per_m2": 10.7, "asymmetry": 0.42, "isotope": "67Zn", "quadrupole_coupling_size_MHz": 31.5, "highest_NQR_line_MHz": 9.16}, "Zn2": {"Vzz_1e21_V_per_m2": 6.94, "asymmetry": 0.89, "isotope": "67Zn", "quadrupole_coupling_size_MHz": 20.5, "highest_NQR_line_MHz": 5.52}}}, "structure": {"cell": {"a": 8.804, "b": 4.098, "c": 6.688, "beta": 111.63}, "sites": [["Mg", "4i", 0.3625, 0, 0.2208], ["Ir", "4i", 0.3456, 0, 0.8072], ["Zn", "2a", 0, 0, 0], ["Zn", "4i", 0.1337, 0, 0.4298]], "relaxed_in": "r²SCAN", "starting_structure": "a calculated one from the Alexandria database"}, "ground_state": {"method": "r²SCAN", "program": "dft", "energy_above_hull_meV_per_atom": 90, "magnetic_order": "none"}, "notes_on_the_results": {"notes": ["By Löwdin's projections in the DFT code, Ir's d orbitals hold 8.75 electrons, and dxy + dx²−y² − (dxz + dyz)/2 − dz² is −0.14, with z along the axis of Vzz. These counts move charge from anions to cations, so they compare only between sites with like neighbours, and to about 0.03 electron. A positive imbalance makes Vzz more positive, but uneven p orbitals, which aren't counted, often outweigh it.", "The gradient at Ir is less sure than the known error says.", "At Mg, Zn1 and Zn2, a coarser mesh of k-points may change the gradient by up to a quarter, or by 0.04 × 10²¹ V/m² where it is small.", "Where the asymmetry is near 1, Vzz's sign and axis say little."]}, "run_times": {"this_property": ["r²SCAN single point with electric field gradients (7 atoms, 3,520 k-points): 2.1 min on 16 vCPUs (Intel Xeon).", "r²SCAN single point with electric field gradients on a coarser k-mesh as a check (7 atoms, 1,920 k-points): 1.9 min on 4 vCPUs (Intel Xeon).", "r²SCAN single point (7 atoms, 810 k-points): 19 s on 16 vCPUs (Intel Xeon).", "Together these used 46 vCPU-minutes."]}}